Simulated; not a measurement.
{"series": "A free film of monoclinic (P2₁/c) Hf0.5Zr0.5O2 with (110) faces, 8 layers of cations thick, at its crystal's own lattice, with both faces ended alike", "what_changes": "the ending", "about": "These values are gathered from the members' own records, and the series may have further members that aren't given here. A pair of members is compared in the methods that have both. The methods disagree on it if two put it in opposite orders, each by more than any stated margin, and it's otherwise too close to tell if one is within that margin. Signs are counted likewise. A percentage is null where the mean size is within the margin. Agreement between methods doesn't show that they're right.", "quantities": [{"quantity": "the film's gap, in eV", "methods_and_checks": [{"for": ["bare"], "about": "Single points, in VASP unless another code is named, on r²SCAN+rVV10 structures that the learned potential PET-MAD searched, at 0 K with static nuclei. One-shot HSE06 is HSE06's energy and levels on r²SCAN+rVV10's orbitals, without self-consistency. The crystals' ionisation energies in HSE06, one-shot or self-consistent, against 9 from photoemission on oxides and GaN: 7% off on average (our mark is 10%), and 3 are too large in size; the changes between them are 71% off (mark 50%), and 24 of 27 go the right way. This missed our marks. A search with twice the effort, from another seed, found a lower form, by over 0.02 J/m², in 0 of 40 bare films that keep their phase. The largest gain was 0.00 J/m², or 0% of their mean surface energy. The records give the forms so found, but a film with no such start may have missed as much. One-shot gaps are wider than self-consistent ones by 10% in TiO2, 32% in CeO2, and within 5% of them in our other compounds that had both."}, {"for": ["1 × (H2O taken up) on each face", "2 × (H2O taken up) on each face", "3 × (H2O taken up) on each face", "4 × (H2O taken up) on each face", "5 × (H2O taken up) on each face", "1 × (HF taken up) on each face", "3 × (HF taken up) on each face", "1 × (HCl taken up) on each face", "3 × (HCl taken up) on each face", "1 × (NH3 taken up) on each face", "3 × (NH3 taken up) on each face", "1 × (O replaced by NH) on each face", "3 × (O replaced by NH) on each face"], "about": "Single points, in VASP unless another code is named, on r²SCAN+rVV10 structures that the learned potential PET-MAD searched, at 0 K with static nuclei. One-shot HSE06 is HSE06's energy and levels on r²SCAN+rVV10's orbitals, without self-consistency. The crystals' ionisation energies in HSE06, one-shot or self-consistent, against 9 from photoemission on oxides and GaN: 7% off on average (our mark is 10%), and 3 are too large in size; the changes between them are 71% off (mark 50%), and 24 of 27 go the right way. This missed our marks. A search with twice the effort, from another seed, found a lower form, by over 0.02 J/m², in 3 of 34 films with an ending or moved ions that keep their phase. The largest gain was 0.09 J/m², or 8% of their mean surface energy. The records give the forms so found, but a film with no such start may have missed as much. With hydrogen on the faces, the levels depend on which of several nearly tied arrangements is lowest. In 33 of our first 94 watered films with several forms, those within 0.1 eV of each other differed by over 0.5 eV in the vacuum's step, and by up to 1.9 eV, or 30% of an ionisation energy. One-shot gaps are wider than self-consistent ones by 10% in TiO2, 32% in CeO2, and within 5% of them in our other compounds that had both."}, {"for": ["1 × (O replaced by 2 F) on each face", "2 × (O replaced by 2 F) on each face", "3 × (O replaced by 2 F) on each face", "1 × (O replaced by 2 Cl) on each face", "1 × (3 O replaced by 2 N) on each face", "1 × (O added as a peroxide) on each face", "3 × (O added as a peroxide) on each face"], "about": "Single points, in VASP unless another code is named, on r²SCAN+rVV10 structures that the learned potential PET-MAD searched, at 0 K with static nuclei. One-shot HSE06 is HSE06's energy and levels on r²SCAN+rVV10's orbitals, without self-consistency. The crystals' ionisation energies in HSE06, one-shot or self-consistent, against 9 from photoemission on oxides and GaN: 7% off on average (our mark is 10%), and 3 are too large in size; the changes between them are 71% off (mark 50%), and 24 of 27 go the right way. This missed our marks. A search with twice the effort, from another seed, found a lower form, by over 0.02 J/m², in 3 of 34 films with an ending or moved ions that keep their phase. The largest gain was 0.09 J/m², or 8% of their mean surface energy. The records give the forms so found, but a film with no such start may have missed as much. One-shot gaps are wider than self-consistent ones by 10% in TiO2, 32% in CeO2, and within 5% of them in our other compounds that had both."}], "members": [{"member": "bare", "r²SCAN+rVV10": 4.13, "one-shot HSE06": 5.23, "HSE06": 5.09}, {"member": "1 × (H2O taken up) on each face", "r²SCAN+rVV10": 4.3, "one-shot HSE06": 5.53}, {"member": "2 × (H2O taken up) on each face", "r²SCAN+rVV10": 4.39, "one-shot HSE06": 5.61}, {"member": "3 × (H2O taken up) on each face", "r²SCAN+rVV10": 4.49, "one-shot HSE06": 5.69}, {"member": "4 × (H2O taken up) on each face", "note": "Some of its molecules are on no cation, and its levels depend on how those are turned, so they aren't compared."}, {"member": "5 × (H2O taken up) on each face", "note": "Some of its molecules are on no cation, and its levels depend on how those are turned, so they aren't compared."}, {"member": "1 × (HF taken up) on each face", "r²SCAN+rVV10": 4.37, "one-shot HSE06": 5.58}, {"member": "3 × (HF taken up) on each face", "r²SCAN+rVV10": 4.5, "one-shot HSE06": 5.69}, {"member": "1 × (HCl taken up) on each face", "r²SCAN+rVV10": 4.25, "one-shot HSE06": 5.42}, {"member": "3 × (HCl taken up) on each face", "r²SCAN+rVV10": 3.78, "one-shot HSE06": 4.89}, {"member": "1 × (NH3 taken up) on each face", "note": "The first empty level of the film lies so near the vacuum's that it may be a state of the vacuum.", "r²SCAN+rVV10": 4.08, "one-shot HSE06": 4.87}, {"member": "3 × (NH3 taken up) on each face", "note": "Some of its molecules are on no cation, and its levels depend on how those are turned, so they aren't compared."}, {"member": "1 × (O replaced by 2 F) on each face", "r²SCAN+rVV10": 4.33, "one-shot HSE06": 5.55}, {"member": "2 × (O replaced by 2 F) on each face", "r²SCAN+rVV10": 4.54, "one-shot HSE06": 5.73}, {"member": "3 × (O replaced by 2 F) on each face", "note": "It lies on another cut of the crystal than the one that breaks the fewest bonds, on which it ended higher or left its phase. Its cut leaves part of a rumpled layer on each face, so each of its layers here joins parts of two. Like films may lie on either cut, and a difference between them can be mainly due to that. The bare film that its change counts from lies on another cut of the crystal, so that change includes rearranging the film from one cut to the other. Its cut leaves two unlike faces.", "r²SCAN+rVV10": 4.49, "one-shot HSE06": 5.69}, {"member": "1 × (O replaced by 2 Cl) on each face", "r²SCAN+rVV10": 3.84, "one-shot HSE06": 4.99}, {"member": "1 × (O replaced by NH) on each face", "r²SCAN+rVV10": 3.87, "one-shot HSE06": 4.88, "HSE06": 4.76}, {"member": "3 × (O replaced by NH) on each face", "r²SCAN+rVV10": 3.71, "one-shot HSE06": 4.55, "HSE06": 4.46}, {"member": "1 × (3 O replaced by 2 N) on each face", "r²SCAN+rVV10": 3.06, "one-shot HSE06": 3.96, "HSE06": 3.88}, {"member": "1 × (O added as a peroxide) on each face", "r²SCAN+rVV10": 3.72, "one-shot HSE06": 5.11, "HSE06": 5.02}, {"member": "3 × (O added as a peroxide) on each face", "r²SCAN+rVV10": 3.02, "one-shot HSE06": 4.45}], "agreement": {"margin": 0.05, "all methods": {"on_each_member's_sign": {"agree": 18, "disagree": 0}, "on_each_pair's_order": {"agree": 130, "disagree": 5, "too_close_to_tell": 18}}, "one-shot HSE06 against r²SCAN+rVV10": {"on_each_member's_sign": {"agree": 18, "disagree": 0}, "on_each_pair's_order": {"agree": 130, "disagree": 5, "too_close_to_tell": 18}, "mean_difference": 1.14, "mean_absolute_difference_as_percent_of_the_mean_size": 28.2, "mean_absolute_difference_in_changes_between_members_as_percent_of_their_mean_size": 35.6}, "HSE06 against r²SCAN+rVV10": {"on_each_member's_sign": {"agree": 5, "disagree": 0}, "on_each_pair's_order": {"agree": 8, "disagree": 1, "too_close_to_tell": 1}, "mean_difference": 0.944, "mean_absolute_difference_as_percent_of_the_mean_size": 25.5, "mean_absolute_difference_in_changes_between_members_as_percent_of_their_mean_size": 53.9}}}, {"quantity": "the crystal's ionisation energy through the film's faces, as their mean, in eV", "methods_and_checks": [{"for": ["bare"], "about": "Single points, in VASP unless another code is named, on r²SCAN+rVV10 structures that the learned potential PET-MAD searched, at 0 K with static nuclei. One-shot HSE06 is HSE06's energy and levels on r²SCAN+rVV10's orbitals, without self-consistency. The crystals' ionisation energies in HSE06, one-shot or self-consistent, against 9 from photoemission on oxides and GaN: 7% off on average (our mark is 10%), and 3 are too large in size; the changes between them are 71% off (mark 50%), and 24 of 27 go the right way. This missed our marks. A search with twice the effort, from another seed, found a lower form, by over 0.02 J/m², in 0 of 40 bare films that keep their phase. The largest gain was 0.00 J/m², or 0% of their mean surface energy. The records give the forms so found, but a film with no such start may have missed as much. One-shot gaps are wider than self-consistent ones by 10% in TiO2, 32% in CeO2, and within 5% of them in our other compounds that had both."}, {"for": ["1 × (H2O taken up) on each face", "2 × (H2O taken up) on each face", "3 × (H2O taken up) on each face", "4 × (H2O taken up) on each face", "5 × (H2O taken up) on each face", "1 × (HF taken up) on each face", "3 × (HF taken up) on each face", "1 × (HCl taken up) on each face", "3 × (HCl taken up) on each face", "1 × (NH3 taken up) on each face", "3 × (NH3 taken up) on each face", "1 × (O replaced by NH) on each face", "3 × (O replaced by NH) on each face"], "about": "Single points, in VASP unless another code is named, on r²SCAN+rVV10 structures that the learned potential PET-MAD searched, at 0 K with static nuclei. One-shot HSE06 is HSE06's energy and levels on r²SCAN+rVV10's orbitals, without self-consistency. The crystals' ionisation energies in HSE06, one-shot or self-consistent, against 9 from photoemission on oxides and GaN: 7% off on average (our mark is 10%), and 3 are too large in size; the changes between them are 71% off (mark 50%), and 24 of 27 go the right way. This missed our marks. A search with twice the effort, from another seed, found a lower form, by over 0.02 J/m², in 3 of 34 films with an ending or moved ions that keep their phase. The largest gain was 0.09 J/m², or 8% of their mean surface energy. The records give the forms so found, but a film with no such start may have missed as much. With hydrogen on the faces, the levels depend on which of several nearly tied arrangements is lowest. In 33 of our first 94 watered films with several forms, those within 0.1 eV of each other differed by over 0.5 eV in the vacuum's step, and by up to 1.9 eV, or 30% of an ionisation energy. One-shot gaps are wider than self-consistent ones by 10% in TiO2, 32% in CeO2, and within 5% of them in our other compounds that had both."}, {"for": ["1 × (O replaced by 2 F) on each face", "2 × (O replaced by 2 F) on each face", "3 × (O replaced by 2 F) on each face", "1 × (O replaced by 2 Cl) on each face", "1 × (3 O replaced by 2 N) on each face", "1 × (O added as a peroxide) on each face", "3 × (O added as a peroxide) on each face"], "about": "Single points, in VASP unless another code is named, on r²SCAN+rVV10 structures that the learned potential PET-MAD searched, at 0 K with static nuclei. One-shot HSE06 is HSE06's energy and levels on r²SCAN+rVV10's orbitals, without self-consistency. The crystals' ionisation energies in HSE06, one-shot or self-consistent, against 9 from photoemission on oxides and GaN: 7% off on average (our mark is 10%), and 3 are too large in size; the changes between them are 71% off (mark 50%), and 24 of 27 go the right way. This missed our marks. A search with twice the effort, from another seed, found a lower form, by over 0.02 J/m², in 3 of 34 films with an ending or moved ions that keep their phase. The largest gain was 0.09 J/m², or 8% of their mean surface energy. The records give the forms so found, but a film with no such start may have missed as much. One-shot gaps are wider than self-consistent ones by 10% in TiO2, 32% in CeO2, and within 5% of them in our other compounds that had both."}], "members": [{"member": "bare", "r²SCAN+rVV10": 6.13, "one-shot HSE06": 6.86, "HSE06": 6.79}, {"member": "1 × (H2O taken up) on each face", "r²SCAN+rVV10": 6.89, "one-shot HSE06": 7.62}, {"member": "2 × (H2O taken up) on each face", "r²SCAN+rVV10": 5.8, "one-shot HSE06": 6.54}, {"member": "3 × (H2O taken up) on each face", "r²SCAN+rVV10": 6.17, "one-shot HSE06": 6.9}, {"member": "4 × (H2O taken up) on each face", "note": "Some of its molecules are on no cation, and its levels depend on how those are turned, so they aren't compared."}, {"member": "5 × (H2O taken up) on each face", "note": "Some of its molecules are on no cation, and its levels depend on how those are turned, so they aren't compared."}, {"member": "1 × (HF taken up) on each face", "r²SCAN+rVV10": 7.7, "one-shot HSE06": 8.43}, {"member": "3 × (HF taken up) on each face", "r²SCAN+rVV10": 8.02, "one-shot HSE06": 8.75}, {"member": "1 × (HCl taken up) on each face", "r²SCAN+rVV10": 8.15, "one-shot HSE06": 8.88}, {"member": "3 × (HCl taken up) on each face", "r²SCAN+rVV10": 8.82, "one-shot HSE06": 9.56}, {"member": "1 × (NH3 taken up) on each face", "note": "The first empty level of the film lies so near the vacuum's that it may be a state of the vacuum.", "r²SCAN+rVV10": 4.86, "one-shot HSE06": 5.59}, {"member": "3 × (NH3 taken up) on each face", "note": "Some of its molecules are on no cation, and its levels depend on how those are turned, so they aren't compared."}, {"member": "1 × (O replaced by 2 F) on each face", "r²SCAN+rVV10": 8.39, "one-shot HSE06": 9.12}, {"member": "2 × (O replaced by 2 F) on each face", "r²SCAN+rVV10": 9.74, "one-shot HSE06": 10.47}, {"member": "3 × (O replaced by 2 F) on each face", "note": "It lies on another cut of the crystal than the one that breaks the fewest bonds, on which it ended higher or left its phase. Its cut leaves part of a rumpled layer on each face, so each of its layers here joins parts of two. Like films may lie on either cut, and a difference between them can be mainly due to that. The bare film that its change counts from lies on another cut of the crystal, so that change includes rearranging the film from one cut to the other. Its cut leaves two unlike faces.", "r²SCAN+rVV10": 9.38, "one-shot HSE06": 10.12}, {"member": "1 × (O replaced by 2 Cl) on each face", "r²SCAN+rVV10": 8.83, "one-shot HSE06": 9.56}, {"member": "1 × (O replaced by NH) on each face", "r²SCAN+rVV10": 5.86, "one-shot HSE06": 6.59, "HSE06": 6.51}, {"member": "3 × (O replaced by NH) on each face", "r²SCAN+rVV10": 5.41, "one-shot HSE06": 6.14, "HSE06": 6.0}, {"member": "1 × (3 O replaced by 2 N) on each face", "r²SCAN+rVV10": 5.97, "one-shot HSE06": 6.7, "HSE06": 6.59}, {"member": "1 × (O added as a peroxide) on each face", "r²SCAN+rVV10": 6.59, "one-shot HSE06": 7.33, "HSE06": 7.27}, {"member": "3 × (O added as a peroxide) on each face", "r²SCAN+rVV10": 8.17, "one-shot HSE06": 8.91}], "agreement": {"margin": 0.05, "all methods": {"on_each_member's_sign": {"agree": 18, "disagree": 0}, "on_each_pair's_order": {"agree": 149, "disagree": 0, "too_close_to_tell": 4}}, "one-shot HSE06 against r²SCAN+rVV10": {"on_each_member's_sign": {"agree": 18, "disagree": 0}, "on_each_pair's_order": {"agree": 149, "disagree": 0, "too_close_to_tell": 4}, "mean_difference": 0.733, "mean_absolute_difference_as_percent_of_the_mean_size": 10.1, "mean_absolute_difference_in_changes_between_members_as_percent_of_their_mean_size": 0.2}, "HSE06 against r²SCAN+rVV10": {"on_each_member's_sign": {"agree": 5, "disagree": 0}, "on_each_pair's_order": {"agree": 10, "disagree": 0}, "mean_difference": 0.64, "mean_absolute_difference_as_percent_of_the_mean_size": 10.7, "mean_absolute_difference_in_changes_between_members_as_percent_of_their_mean_size": 8.4}}}, {"quantity": "the mean surface stress, in N/m", "methods_and_checks": [{"for": ["bare"], "about": "Single points, in VASP unless another code is named, on r²SCAN+rVV10 structures that the learned potential PET-MAD searched, at 0 K with static nuclei. One-shot HSE06 is HSE06's energy and levels on r²SCAN+rVV10's orbitals, without self-consistency. It hasn't been checked against measurements. A search with twice the effort, from another seed, found a lower form, by over 0.02 J/m², in 0 of 40 bare films that keep their phase. The largest gain was 0.00 J/m², or 0% of their mean surface energy. The records give the forms so found, but a film with no such start may have missed as much."}, {"for": ["1 × (H2O taken up) on each face", "2 × (H2O taken up) on each face", "3 × (H2O taken up) on each face", "4 × (H2O taken up) on each face", "5 × (H2O taken up) on each face", "1 × (HF taken up) on each face", "3 × (HF taken up) on each face", "1 × (HCl taken up) on each face", "3 × (HCl taken up) on each face", "1 × (NH3 taken up) on each face", "3 × (NH3 taken up) on each face", "1 × (O replaced by 2 F) on each face", "2 × (O replaced by 2 F) on each face", "3 × (O replaced by 2 F) on each face", "1 × (O replaced by 2 Cl) on each face", "1 × (O replaced by NH) on each face", "3 × (O replaced by NH) on each face", "1 × (3 O replaced by 2 N) on each face", "1 × (O added as a peroxide) on each face", "3 × (O added as a peroxide) on each face"], "about": "Single points, in VASP unless another code is named, on r²SCAN+rVV10 structures that the learned potential PET-MAD searched, at 0 K with static nuclei. One-shot HSE06 is HSE06's energy and levels on r²SCAN+rVV10's orbitals, without self-consistency. It hasn't been checked against measurements. A search with twice the effort, from another seed, found a lower form, by over 0.02 J/m², in 3 of 34 films with an ending or moved ions that keep their phase. The largest gain was 0.09 J/m², or 8% of their mean surface energy. The records give the forms so found, but a film with no such start may have missed as much."}], "members": [{"member": "bare", "r²SCAN+rVV10": -0.49}, {"member": "1 × (H2O taken up) on each face", "r²SCAN+rVV10": -0.79}, {"member": "2 × (H2O taken up) on each face", "r²SCAN+rVV10": 0.17}, {"member": "3 × (H2O taken up) on each face", "r²SCAN+rVV10": 0.54}, {"member": "4 × (H2O taken up) on each face", "note": "Some of its molecules are on no cation, and its levels depend on how those are turned, so they aren't compared.", "r²SCAN+rVV10": 0.27}, {"member": "5 × (H2O taken up) on each face", "note": "Some of its molecules are on no cation, and its levels depend on how those are turned, so they aren't compared.", "r²SCAN+rVV10": -0.14}, {"member": "1 × (HF taken up) on each face", "r²SCAN+rVV10": -0.35}, {"member": "3 × (HF taken up) on each face", "r²SCAN+rVV10": 0.32}, {"member": "1 × (HCl taken up) on each face", "r²SCAN+rVV10": -0.26}, {"member": "3 × (HCl taken up) on each face", "r²SCAN+rVV10": -1.82}, {"member": "1 × (NH3 taken up) on each face", "note": "The first empty level of the film lies so near the vacuum's that it may be a state of the vacuum.", "r²SCAN+rVV10": -0.86}, {"member": "3 × (NH3 taken up) on each face", "note": "Some of its molecules are on no cation, and its levels depend on how those are turned, so they aren't compared.", "r²SCAN+rVV10": -0.01}, {"member": "1 × (O replaced by 2 F) on each face", "r²SCAN+rVV10": 0.08}, {"member": "2 × (O replaced by 2 F) on each face", "r²SCAN+rVV10": -0.28}, {"member": "3 × (O replaced by 2 F) on each face", "note": "It lies on another cut of the crystal than the one that breaks the fewest bonds, on which it ended higher or left its phase. Its cut leaves part of a rumpled layer on each face, so each of its layers here joins parts of two. Like films may lie on either cut, and a difference between them can be mainly due to that. The bare film that its change counts from lies on another cut of the crystal, so that change includes rearranging the film from one cut to the other. Its cut leaves two unlike faces.", "r²SCAN+rVV10": 0.96}, {"member": "1 × (O replaced by 2 Cl) on each face", "r²SCAN+rVV10": -0.5}, {"member": "1 × (O replaced by NH) on each face", "r²SCAN+rVV10": -0.83}, {"member": "3 × (O replaced by NH) on each face", "r²SCAN+rVV10": -0.55}, {"member": "1 × (3 O replaced by 2 N) on each face", "r²SCAN+rVV10": 1.05}, {"member": "1 × (O added as a peroxide) on each face", "r²SCAN+rVV10": 0.73}, {"member": "3 × (O added as a peroxide) on each face", "r²SCAN+rVV10": -1.75}]}, {"quantity": "the mean surface energy of its two faces, against free H2O at 0 K, in J/m²", "methods_and_checks": ["Single points, in VASP unless another code is named, on r²SCAN+rVV10 structures that the learned potential PET-MAD searched, at 0 K with static nuclei. One-shot HSE06 is HSE06's energy and levels on r²SCAN+rVV10's orbitals, without self-consistency. r²SCAN+rVV10's adsorption energies of water, with no vibrations, against 10 heats measured on oxides' powders: 39% off on average (our mark is 25%), and 10 are too large in size; the changes between them are 59% off (mark 50%), and 26 of 33 go the right way. This missed our marks. r²SCAN+rVV10's adsorption energies of water and ammonia, with no vibrations, against 6 from thermal desorption off single faces of TiO2 and MgO: 24% off on average (our mark is 25%), and 5 are too large in size; the changes between them are 40% off (mark 50%), and 6 of 6 go the right way. This met our marks. r²SCAN+rVV10's surface energies with water, against 7 measured on powders: 62% off on average (our mark is 25%), and 0 are too large in size; the changes between them are 92% off (mark 50%), and 13 of 17 go the right way. This missed our marks. A search with twice the effort, from another seed, found a lower form, by over 0.02 J/m², in 3 of 34 films with an ending or moved ions that keep their phase. The largest gain was 0.09 J/m², or 8% of their mean surface energy. The records give the forms so found, but a film with no such start may have missed as much."], "members": [{"member": "1 × (H2O taken up) on each face", "r²SCAN+rVV10": 0.954, "r²SCAN": 0.782, "PBEsol": 0.689, "LDA": 0.724, "one-shot HSE06": 0.71}, {"member": "2 × (H2O taken up) on each face", "r²SCAN+rVV10": 0.297, "r²SCAN": 0.178, "PBEsol": 0.119, "LDA": 0.036, "one-shot HSE06": 0.176}, {"member": "3 × (H2O taken up) on each face", "r²SCAN+rVV10": -0.276, "r²SCAN": -0.318, "PBEsol": -0.361, "LDA": -0.647, "one-shot HSE06": -0.209}, {"member": "4 × (H2O taken up) on each face", "note": "Some of its molecules are on no cation, and its levels depend on how those are turned, so they aren't compared.", "r²SCAN+rVV10": -0.648, "r²SCAN": -0.634, "PBEsol": -0.703, "LDA": -1.131, "one-shot HSE06": -0.461}, {"member": "5 × (H2O taken up) on each face", "note": "Some of its molecules are on no cation, and its levels depend on how those are turned, so they aren't compared.", "r²SCAN+rVV10": -0.907, "r²SCAN": -0.855, "PBEsol": -0.948, "LDA": -1.492, "one-shot HSE06": -0.641}], "agreement": {"margin": 0.02, "all methods": {"on_each_member's_sign": {"agree": 5, "disagree": 0}, "on_each_pair's_order": {"agree": 10, "disagree": 0}}, "r²SCAN against r²SCAN+rVV10": {"on_each_member's_sign": {"agree": 5, "disagree": 0}, "on_each_pair's_order": {"agree": 10, "disagree": 0}, "mean_difference": -0.0534, "mean_absolute_difference_as_percent_of_the_mean_size": 12.9, "mean_absolute_difference_in_changes_between_members_as_percent_of_their_mean_size": 12.4}, "PBEsol against r²SCAN+rVV10": {"on_each_member's_sign": {"agree": 5, "disagree": 0}, "on_each_pair's_order": {"agree": 10, "disagree": 0}, "mean_difference": -0.125, "mean_absolute_difference_as_percent_of_the_mean_size": 20.2, "mean_absolute_difference_in_changes_between_members_as_percent_of_their_mean_size": 12.2}, "LDA against r²SCAN+rVV10": {"on_each_member's_sign": {"agree": 5, "disagree": 0}, "on_each_pair's_order": {"agree": 10, "disagree": 0}, "mean_difference": -0.386, "mean_absolute_difference_as_percent_of_the_mean_size": 62.6, "mean_absolute_difference_in_changes_between_members_as_percent_of_their_mean_size": 20.0}, "one-shot HSE06 against r²SCAN+rVV10": {"on_each_member's_sign": {"agree": 5, "disagree": 0}, "on_each_pair's_order": {"agree": 10, "disagree": 0}, "mean_difference": 0.031, "mean_absolute_difference_as_percent_of_the_mean_size": 28.7, "mean_absolute_difference_in_changes_between_members_as_percent_of_their_mean_size": 28.5}}}, {"quantity": "the film's energy over the compound's usual crystal, against free H2O at 0 K, in meV per cation", "methods_and_checks": ["Single points, in VASP unless another code is named, on r²SCAN+rVV10 structures that the learned potential PET-MAD searched, at 0 K with static nuclei. One-shot HSE06 is HSE06's energy and levels on r²SCAN+rVV10's orbitals, without self-consistency. r²SCAN+rVV10's adsorption energies of water, with no vibrations, against 10 heats measured on oxides' powders: 39% off on average (our mark is 25%), and 10 are too large in size; the changes between them are 59% off (mark 50%), and 26 of 33 go the right way. This missed our marks. r²SCAN+rVV10's adsorption energies of water and ammonia, with no vibrations, against 6 from thermal desorption off single faces of TiO2 and MgO: 24% off on average (our mark is 25%), and 5 are too large in size; the changes between them are 40% off (mark 50%), and 6 of 6 go the right way. This met our marks. r²SCAN+rVV10's surface energies with water, against 7 measured on powders: 62% off on average (our mark is 25%), and 0 are too large in size; the changes between them are 92% off (mark 50%), and 13 of 17 go the right way. This missed our marks. A search with twice the effort, from another seed, found a lower form, by over 0.02 J/m², in 3 of 34 films with an ending or moved ions that keep their phase. The largest gain was 0.09 J/m², or 8% of their mean surface energy. The records give the forms so found, but a film with no such start may have missed as much."], "members": [{"member": "1 × (H2O taken up) on each face", "r²SCAN+rVV10": 284.7, "r²SCAN": 233.3, "PBEsol": 205.5, "LDA": 216.0, "one-shot HSE06": 211.6}, {"member": "2 × (H2O taken up) on each face", "r²SCAN+rVV10": 88.9, "r²SCAN": 53.4, "PBEsol": 35.6, "LDA": 11.1, "one-shot HSE06": 52.6}, {"member": "3 × (H2O taken up) on each face", "r²SCAN+rVV10": -81.8, "r²SCAN": -94.6, "PBEsol": -107.5, "LDA": -192.6, "one-shot HSE06": -62.2}, {"member": "4 × (H2O taken up) on each face", "note": "Some of its molecules are on no cation, and its levels depend on how those are turned, so they aren't compared.", "r²SCAN+rVV10": -192.6, "r²SCAN": -188.7, "PBEsol": -209.5, "LDA": -336.8, "one-shot HSE06": -137.4}, {"member": "5 × (H2O taken up) on each face", "note": "Some of its molecules are on no cation, and its levels depend on how those are turned, so they aren't compared.", "r²SCAN+rVV10": -269.8, "r²SCAN": -254.6, "PBEsol": -282.3, "LDA": -444.4, "one-shot HSE06": -190.9}], "agreement": {"margin": 3.0, "all methods": {"on_each_member's_sign": {"agree": 5, "disagree": 0}, "on_each_pair's_order": {"agree": 10, "disagree": 0}}, "r²SCAN against r²SCAN+rVV10": {"on_each_member's_sign": {"agree": 5, "disagree": 0}, "on_each_pair's_order": {"agree": 10, "disagree": 0}, "mean_difference": -16.1, "mean_absolute_difference_as_percent_of_the_mean_size": 12.9, "mean_absolute_difference_in_changes_between_members_as_percent_of_their_mean_size": 12.4}, "PBEsol against r²SCAN+rVV10": {"on_each_member's_sign": {"agree": 5, "disagree": 0}, "on_each_pair's_order": {"agree": 10, "disagree": 0}, "mean_difference": -37.5, "mean_absolute_difference_as_percent_of_the_mean_size": 20.4, "mean_absolute_difference_in_changes_between_members_as_percent_of_their_mean_size": 12.2}, "LDA against r²SCAN+rVV10": {"on_each_member's_sign": {"agree": 5, "disagree": 0}, "on_each_pair's_order": {"agree": 10, "disagree": 0}, "mean_difference": -115.0, "mean_absolute_difference_as_percent_of_the_mean_size": 62.8, "mean_absolute_difference_in_changes_between_members_as_percent_of_their_mean_size": 20.0}, "one-shot HSE06 against r²SCAN+rVV10": {"on_each_member's_sign": {"agree": 5, "disagree": 0}, "on_each_pair's_order": {"agree": 10, "disagree": 0}, "mean_difference": 8.86, "mean_absolute_difference_as_percent_of_the_mean_size": 28.7, "mean_absolute_difference_in_changes_between_members_as_percent_of_their_mean_size": 28.4}}}, {"quantity": "the energy of the change from the bare film, against free H2O at 0 K, in eV for each (H2O taken up)", "methods_and_checks": ["Single points, in VASP unless another code is named, on r²SCAN+rVV10 structures that the learned potential PET-MAD searched, at 0 K with static nuclei. One-shot HSE06 is HSE06's energy and levels on r²SCAN+rVV10's orbitals, without self-consistency. r²SCAN+rVV10's adsorption energies of water, with no vibrations, against 10 heats measured on oxides' powders: 39% off on average (our mark is 25%), and 10 are too large in size; the changes between them are 59% off (mark 50%), and 26 of 33 go the right way. This missed our marks. r²SCAN+rVV10's adsorption energies of water and ammonia, with no vibrations, against 6 from thermal desorption off single faces of TiO2 and MgO: 24% off on average (our mark is 25%), and 5 are too large in size; the changes between them are 40% off (mark 50%), and 6 of 6 go the right way. This met our marks. r²SCAN+rVV10's surface energies with water, against 7 measured on powders: 62% off on average (our mark is 25%), and 0 are too large in size; the changes between them are 92% off (mark 50%), and 13 of 17 go the right way. This missed our marks. A search with twice the effort, from another seed, found a lower form, by over 0.02 J/m², in 3 of 34 films with an ending or moved ions that keep their phase. The largest gain was 0.09 J/m², or 8% of their mean surface energy. The records give the forms so found, but a film with no such start may have missed as much."], "members": [{"member": "1 × (H2O taken up) on each face", "r²SCAN+rVV10": -2.027, "r²SCAN": -1.893, "PBEsol": -1.815, "LDA": -2.182, "one-shot HSE06": -1.749}, {"member": "2 × (H2O taken up) on each face", "r²SCAN+rVV10": -1.797, "r²SCAN": -1.666, "PBEsol": -1.587, "LDA": -1.911, "one-shot HSE06": -1.511}, {"member": "3 × (H2O taken up) on each face", "r²SCAN+rVV10": -1.653, "r²SCAN": -1.505, "PBEsol": -1.44, "LDA": -1.817, "one-shot HSE06": -1.313}, {"member": "4 × (H2O taken up) on each face", "note": "Some of its molecules are on no cation, and its levels depend on how those are turned, so they aren't compared.", "r²SCAN+rVV10": -1.461, "r²SCAN": -1.317, "PBEsol": -1.284, "LDA": -1.651, "one-shot HSE06": -1.135}, {"member": "5 × (H2O taken up) on each face", "note": "Some of its molecules are on no cation, and its levels depend on how those are turned, so they aren't compared.", "r²SCAN+rVV10": -1.293, "r²SCAN": -1.159, "PBEsol": -1.144, "LDA": -1.493, "one-shot HSE06": -0.994}], "agreement": {"margin": 0.03, "all methods": {"on_each_member's_sign": {"agree": 5, "disagree": 0}, "on_each_pair's_order": {"agree": 10, "disagree": 0}}, "r²SCAN against r²SCAN+rVV10": {"on_each_member's_sign": {"agree": 5, "disagree": 0}, "on_each_pair's_order": {"agree": 10, "disagree": 0}, "mean_difference": 0.138, "mean_absolute_difference_as_percent_of_the_mean_size": 8.4, "mean_absolute_difference_in_changes_between_members_as_percent_of_their_mean_size": 2.4}, "PBEsol against r²SCAN+rVV10": {"on_each_member's_sign": {"agree": 5, "disagree": 0}, "on_each_pair's_order": {"agree": 10, "disagree": 0}, "mean_difference": 0.192, "mean_absolute_difference_as_percent_of_the_mean_size": 11.7, "mean_absolute_difference_in_changes_between_members_as_percent_of_their_mean_size": 9.0}, "LDA against r²SCAN+rVV10": {"on_each_member's_sign": {"agree": 5, "disagree": 0}, "on_each_pair's_order": {"agree": 10, "disagree": 0}, "mean_difference": -0.165, "mean_absolute_difference_as_percent_of_the_mean_size": 10.0, "mean_absolute_difference_in_changes_between_members_as_percent_of_their_mean_size": 11.5}, "one-shot HSE06 against r²SCAN+rVV10": {"on_each_member's_sign": {"agree": 5, "disagree": 0}, "on_each_pair's_order": {"agree": 10, "disagree": 0}, "mean_difference": 0.306, "mean_absolute_difference_as_percent_of_the_mean_size": 18.6, "mean_absolute_difference_in_changes_between_members_as_percent_of_their_mean_size": 9.1}}}, {"quantity": "the mean surface energy of its two faces, against free HF at 0 K, in J/m²", "methods_and_checks": ["Single points, in VASP unless another code is named, on r²SCAN+rVV10 structures that the learned potential PET-MAD searched, at 0 K with static nuclei. One-shot HSE06 is HSE06's energy and levels on r²SCAN+rVV10's orbitals, without self-consistency. It hasn't been checked against measurements. A search with twice the effort, from another seed, found a lower form, by over 0.02 J/m², in 3 of 34 films with an ending or moved ions that keep their phase. The largest gain was 0.09 J/m², or 8% of their mean surface energy. The records give the forms so found, but a film with no such start may have missed as much."], "members": [{"member": "1 × (HF taken up) on each face", "r²SCAN+rVV10": 0.728, "r²SCAN": 0.534, "PBEsol": 0.489, "LDA": 0.579, "one-shot HSE06": 0.453}, {"member": "3 × (HF taken up) on each face", "r²SCAN+rVV10": -0.879, "r²SCAN": -0.973, "PBEsol": -0.899, "LDA": -1.106, "one-shot HSE06": -0.863}], "agreement": {"margin": 0.02, "all methods": {"on_each_member's_sign": {"agree": 2, "disagree": 0}, "on_each_pair's_order": {"agree": 1, "disagree": 0}}, "r²SCAN against r²SCAN+rVV10": {"on_each_member's_sign": {"agree": 2, "disagree": 0}, "on_each_pair's_order": {"agree": 1, "disagree": 0}, "mean_difference": -0.144, "mean_absolute_difference_as_percent_of_the_mean_size": 17.9, "mean_absolute_difference_in_changes_between_members_as_percent_of_their_mean_size": 6.2}, "PBEsol against r²SCAN+rVV10": {"on_each_member's_sign": {"agree": 2, "disagree": 0}, "on_each_pair's_order": {"agree": 1, "disagree": 0}, "mean_difference": -0.13, "mean_absolute_difference_as_percent_of_the_mean_size": 16.1, "mean_absolute_difference_in_changes_between_members_as_percent_of_their_mean_size": 13.6}, "LDA against r²SCAN+rVV10": {"on_each_member's_sign": {"agree": 2, "disagree": 0}, "on_each_pair's_order": {"agree": 1, "disagree": 0}, "mean_difference": -0.188, "mean_absolute_difference_as_percent_of_the_mean_size": 23.4, "mean_absolute_difference_in_changes_between_members_as_percent_of_their_mean_size": 4.9}, "one-shot HSE06 against r²SCAN+rVV10": {"on_each_member's_sign": {"agree": 2, "disagree": 0}, "on_each_pair's_order": {"agree": 1, "disagree": 0}, "mean_difference": -0.129, "mean_absolute_difference_as_percent_of_the_mean_size": 18.1, "mean_absolute_difference_in_changes_between_members_as_percent_of_their_mean_size": 18.1}}}, {"quantity": "the film's energy over the compound's usual crystal, against free HF at 0 K, in meV per cation", "methods_and_checks": ["Single points, in VASP unless another code is named, on r²SCAN+rVV10 structures that the learned potential PET-MAD searched, at 0 K with static nuclei. One-shot HSE06 is HSE06's energy and levels on r²SCAN+rVV10's orbitals, without self-consistency. It hasn't been checked against measurements. A search with twice the effort, from another seed, found a lower form, by over 0.02 J/m², in 3 of 34 films with an ending or moved ions that keep their phase. The largest gain was 0.09 J/m², or 8% of their mean surface energy. The records give the forms so found, but a film with no such start may have missed as much."], "members": [{"member": "1 × (HF taken up) on each face", "r²SCAN+rVV10": 217.3, "r²SCAN": 159.4, "PBEsol": 145.7, "LDA": 172.7, "one-shot HSE06": 135.0}, {"member": "3 × (HF taken up) on each face", "r²SCAN+rVV10": -261.6, "r²SCAN": -289.5, "PBEsol": -267.9, "LDA": -329.5, "one-shot HSE06": -257.1}], "agreement": {"margin": 3.0, "all methods": {"on_each_member's_sign": {"agree": 2, "disagree": 0}, "on_each_pair's_order": {"agree": 1, "disagree": 0}}, "r²SCAN against r²SCAN+rVV10": {"on_each_member's_sign": {"agree": 2, "disagree": 0}, "on_each_pair's_order": {"agree": 1, "disagree": 0}, "mean_difference": -42.9, "mean_absolute_difference_as_percent_of_the_mean_size": 17.9, "mean_absolute_difference_in_changes_between_members_as_percent_of_their_mean_size": 6.3}, "PBEsol against r²SCAN+rVV10": {"on_each_member's_sign": {"agree": 2, "disagree": 0}, "on_each_pair's_order": {"agree": 1, "disagree": 0}, "mean_difference": -38.9, "mean_absolute_difference_as_percent_of_the_mean_size": 16.3, "mean_absolute_difference_in_changes_between_members_as_percent_of_their_mean_size": 13.6}, "LDA against r²SCAN+rVV10": {"on_each_member's_sign": {"agree": 2, "disagree": 0}, "on_each_pair's_order": {"agree": 1, "disagree": 0}, "mean_difference": -56.2, "mean_absolute_difference_as_percent_of_the_mean_size": 23.5, "mean_absolute_difference_in_changes_between_members_as_percent_of_their_mean_size": 4.9}, "one-shot HSE06 against r²SCAN+rVV10": {"on_each_member's_sign": {"agree": 2, "disagree": 0}, "on_each_pair's_order": {"agree": 1, "disagree": 0}, "mean_difference": -38.9, "mean_absolute_difference_as_percent_of_the_mean_size": 18.1, "mean_absolute_difference_in_changes_between_members_as_percent_of_their_mean_size": 18.1}}}, {"quantity": "the energy of the change from the bare film, against free HF at 0 K, in eV for each (HF taken up)", "methods_and_checks": ["Single points, in VASP unless another code is named, on r²SCAN+rVV10 structures that the learned potential PET-MAD searched, at 0 K with static nuclei. One-shot HSE06 is HSE06's energy and levels on r²SCAN+rVV10's orbitals, without self-consistency. It hasn't been checked against measurements. A search with twice the effort, from another seed, found a lower form, by over 0.02 J/m², in 3 of 34 films with an ending or moved ions that keep their phase. The largest gain was 0.09 J/m², or 8% of their mean surface energy. The records give the forms so found, but a film with no such start may have missed as much."], "members": [{"member": "1 × (HF taken up) on each face", "r²SCAN+rVV10": -2.566, "r²SCAN": -2.484, "PBEsol": -2.293, "LDA": -2.529, "one-shot HSE06": -2.362}, {"member": "3 × (HF taken up) on each face", "r²SCAN+rVV10": -2.132, "r²SCAN": -2.025, "PBEsol": -1.867, "LDA": -2.182, "one-shot HSE06": -1.833}], "agreement": {"margin": 0.03, "all methods": {"on_each_member's_sign": {"agree": 2, "disagree": 0}, "on_each_pair's_order": {"agree": 1, "disagree": 0}}, "r²SCAN against r²SCAN+rVV10": {"on_each_member's_sign": {"agree": 2, "disagree": 0}, "on_each_pair's_order": {"agree": 1, "disagree": 0}, "mean_difference": 0.0945, "mean_absolute_difference_as_percent_of_the_mean_size": 4.0, "mean_absolute_difference_in_changes_between_members_as_percent_of_their_mean_size": 5.8}, "PBEsol against r²SCAN+rVV10": {"on_each_member's_sign": {"agree": 2, "disagree": 0}, "on_each_pair's_order": {"agree": 1, "disagree": 0}, "mean_difference": 0.269, "mean_absolute_difference_as_percent_of_the_mean_size": 11.5, "mean_absolute_difference_in_changes_between_members_as_percent_of_their_mean_size": 1.8}, "LDA against r²SCAN+rVV10": {"on_each_member's_sign": {"agree": 2, "disagree": 0}, "on_each_pair's_order": {"agree": 1, "disagree": 0}, "mean_difference": -0.0065, "mean_absolute_difference_as_percent_of_the_mean_size": 1.9, "mean_absolute_difference_in_changes_between_members_as_percent_of_their_mean_size": 20.0}, "one-shot HSE06 against r²SCAN+rVV10": {"on_each_member's_sign": {"agree": 2, "disagree": 0}, "on_each_pair's_order": {"agree": 1, "disagree": 0}, "mean_difference": 0.251, "mean_absolute_difference_as_percent_of_the_mean_size": 10.7, "mean_absolute_difference_in_changes_between_members_as_percent_of_their_mean_size": 21.9}}}, {"quantity": "the mean surface energy of its two faces, against free HCl at 0 K, in J/m²", "methods_and_checks": ["Single points, in VASP unless another code is named, on r²SCAN+rVV10 structures that the learned potential PET-MAD searched, at 0 K with static nuclei. One-shot HSE06 is HSE06's energy and levels on r²SCAN+rVV10's orbitals, without self-consistency. It hasn't been checked against measurements. A search with twice the effort, from another seed, found a lower form, by over 0.02 J/m², in 3 of 34 films with an ending or moved ions that keep their phase. The largest gain was 0.09 J/m², or 8% of their mean surface energy. The records give the forms so found, but a film with no such start may have missed as much."], "members": [{"member": "1 × (HCl taken up) on each face", "r²SCAN+rVV10": 0.753, "r²SCAN": 0.589, "PBEsol": 0.538, "LDA": 0.616, "one-shot HSE06": 0.5}, {"member": "3 × (HCl taken up) on each face", "r²SCAN+rVV10": -0.238, "r²SCAN": -0.21, "PBEsol": -0.281, "LDA": -0.548, "one-shot HSE06": -0.141}], "agreement": {"margin": 0.02, "all methods": {"on_each_member's_sign": {"agree": 2, "disagree": 0}, "on_each_pair's_order": {"agree": 1, "disagree": 0}}, "r²SCAN against r²SCAN+rVV10": {"on_each_member's_sign": {"agree": 2, "disagree": 0}, "on_each_pair's_order": {"agree": 1, "disagree": 0}, "mean_difference": -0.068, "mean_absolute_difference_as_percent_of_the_mean_size": 19.4, "mean_absolute_difference_in_changes_between_members_as_percent_of_their_mean_size": 19.4}, "PBEsol against r²SCAN+rVV10": {"on_each_member's_sign": {"agree": 2, "disagree": 0}, "on_each_pair's_order": {"agree": 1, "disagree": 0}, "mean_difference": -0.129, "mean_absolute_difference_as_percent_of_the_mean_size": 26.0, "mean_absolute_difference_in_changes_between_members_as_percent_of_their_mean_size": 17.4}, "LDA against r²SCAN+rVV10": {"on_each_member's_sign": {"agree": 2, "disagree": 0}, "on_each_pair's_order": {"agree": 1, "disagree": 0}, "mean_difference": -0.224, "mean_absolute_difference_as_percent_of_the_mean_size": 45.1, "mean_absolute_difference_in_changes_between_members_as_percent_of_their_mean_size": 17.5}, "one-shot HSE06 against r²SCAN+rVV10": {"on_each_member's_sign": {"agree": 2, "disagree": 0}, "on_each_pair's_order": {"agree": 1, "disagree": 0}, "mean_difference": -0.078, "mean_absolute_difference_as_percent_of_the_mean_size": 35.3, "mean_absolute_difference_in_changes_between_members_as_percent_of_their_mean_size": 35.3}}}, {"quantity": "the film's energy over the compound's usual crystal, against free HCl at 0 K, in meV per cation", "methods_and_checks": ["Single points, in VASP unless another code is named, on r²SCAN+rVV10 structures that the learned potential PET-MAD searched, at 0 K with static nuclei. One-shot HSE06 is HSE06's energy and levels on r²SCAN+rVV10's orbitals, without self-consistency. It hasn't been checked against measurements. A search with twice the effort, from another seed, found a lower form, by over 0.02 J/m², in 3 of 34 films with an ending or moved ions that keep their phase. The largest gain was 0.09 J/m², or 8% of their mean surface energy. The records give the forms so found, but a film with no such start may have missed as much."], "members": [{"member": "1 × (HCl taken up) on each face", "r²SCAN+rVV10": 224.8, "r²SCAN": 175.8, "PBEsol": 160.4, "LDA": 183.9, "one-shot HSE06": 149.1}, {"member": "3 × (HCl taken up) on each face", "r²SCAN+rVV10": -70.6, "r²SCAN": -62.3, "PBEsol": -83.7, "LDA": -163.0, "one-shot HSE06": -42.0}], "agreement": {"margin": 3.0, "all methods": {"on_each_member's_sign": {"agree": 2, "disagree": 0}, "on_each_pair's_order": {"agree": 1, "disagree": 0}}, "r²SCAN against r²SCAN+rVV10": {"on_each_member's_sign": {"agree": 2, "disagree": 0}, "on_each_pair's_order": {"agree": 1, "disagree": 0}, "mean_difference": -20.4, "mean_absolute_difference_as_percent_of_the_mean_size": 19.4, "mean_absolute_difference_in_changes_between_members_as_percent_of_their_mean_size": 19.4}, "PBEsol against r²SCAN+rVV10": {"on_each_member's_sign": {"agree": 2, "disagree": 0}, "on_each_pair's_order": {"agree": 1, "disagree": 0}, "mean_difference": -38.8, "mean_absolute_difference_as_percent_of_the_mean_size": 26.2, "mean_absolute_difference_in_changes_between_members_as_percent_of_their_mean_size": 17.4}, "LDA against r²SCAN+rVV10": {"on_each_member's_sign": {"agree": 2, "disagree": 0}, "on_each_pair's_order": {"agree": 1, "disagree": 0}, "mean_difference": -66.7, "mean_absolute_difference_as_percent_of_the_mean_size": 45.1, "mean_absolute_difference_in_changes_between_members_as_percent_of_their_mean_size": 17.4}, "one-shot HSE06 against r²SCAN+rVV10": {"on_each_member's_sign": {"agree": 2, "disagree": 0}, "on_each_pair's_order": {"agree": 1, "disagree": 0}, "mean_difference": -23.6, "mean_absolute_difference_as_percent_of_the_mean_size": 35.3, "mean_absolute_difference_in_changes_between_members_as_percent_of_their_mean_size": 35.3}}}, {"quantity": "the energy of the change from the bare film, against free HCl at 0 K, in eV for each (HCl taken up)", "methods_and_checks": ["Single points, in VASP unless another code is named, on r²SCAN+rVV10 structures that the learned potential PET-MAD searched, at 0 K with static nuclei. One-shot HSE06 is HSE06's energy and levels on r²SCAN+rVV10's orbitals, without self-consistency. It hasn't been checked against measurements. A search with twice the effort, from another seed, found a lower form, by over 0.02 J/m², in 3 of 34 films with an ending or moved ions that keep their phase. The largest gain was 0.09 J/m², or 8% of their mean surface energy. The records give the forms so found, but a film with no such start may have missed as much."], "members": [{"member": "1 × (HCl taken up) on each face", "r²SCAN+rVV10": -2.506, "r²SCAN": -2.353, "PBEsol": -2.176, "LDA": -2.439, "one-shot HSE06": -2.249}, {"member": "3 × (HCl taken up) on each face", "r²SCAN+rVV10": -1.623, "r²SCAN": -1.419, "PBEsol": -1.376, "LDA": -1.738, "one-shot HSE06": -1.259}], "agreement": {"margin": 0.03, "all methods": {"on_each_member's_sign": {"agree": 2, "disagree": 0}, "on_each_pair's_order": {"agree": 1, "disagree": 0}}, "r²SCAN against r²SCAN+rVV10": {"on_each_member's_sign": {"agree": 2, "disagree": 0}, "on_each_pair's_order": {"agree": 1, "disagree": 0}, "mean_difference": 0.178, "mean_absolute_difference_as_percent_of_the_mean_size": 8.6, "mean_absolute_difference_in_changes_between_members_as_percent_of_their_mean_size": 5.8}, "PBEsol against r²SCAN+rVV10": {"on_each_member's_sign": {"agree": 2, "disagree": 0}, "on_each_pair's_order": {"agree": 1, "disagree": 0}, "mean_difference": 0.288, "mean_absolute_difference_as_percent_of_the_mean_size": 14.0, "mean_absolute_difference_in_changes_between_members_as_percent_of_their_mean_size": 9.4}, "LDA against r²SCAN+rVV10": {"on_each_member's_sign": {"agree": 2, "disagree": 0}, "on_each_pair's_order": {"agree": 1, "disagree": 0}, "mean_difference": -0.024, "mean_absolute_difference_as_percent_of_the_mean_size": 4.4, "mean_absolute_difference_in_changes_between_members_as_percent_of_their_mean_size": 20.6}, "one-shot HSE06 against r²SCAN+rVV10": {"on_each_member's_sign": {"agree": 2, "disagree": 0}, "on_each_pair's_order": {"agree": 1, "disagree": 0}, "mean_difference": 0.31, "mean_absolute_difference_as_percent_of_the_mean_size": 15.0, "mean_absolute_difference_in_changes_between_members_as_percent_of_their_mean_size": 12.1}}}, {"quantity": "the mean surface energy of its two faces, against free NH3 at 0 K, in J/m²", "methods_and_checks": ["Single points, in VASP unless another code is named, on r²SCAN+rVV10 structures that the learned potential PET-MAD searched, at 0 K with static nuclei. One-shot HSE06 is HSE06's energy and levels on r²SCAN+rVV10's orbitals, without self-consistency. r²SCAN+rVV10's adsorption energies of water, with no vibrations, against 10 heats measured on oxides' powders: 39% off on average (our mark is 25%), and 10 are too large in size; the changes between them are 59% off (mark 50%), and 26 of 33 go the right way. This missed our marks. r²SCAN+rVV10's adsorption energies of water and ammonia, with no vibrations, against 6 from thermal desorption off single faces of TiO2 and MgO: 24% off on average (our mark is 25%), and 5 are too large in size; the changes between them are 40% off (mark 50%), and 6 of 6 go the right way. This met our marks. r²SCAN+rVV10's surface energies with water, against 7 measured on powders: 62% off on average (our mark is 25%), and 0 are too large in size; the changes between them are 92% off (mark 50%), and 13 of 17 go the right way. This missed our marks. A search with twice the effort, from another seed, found a lower form, by over 0.02 J/m², in 3 of 34 films with an ending or moved ions that keep their phase. The largest gain was 0.09 J/m², or 8% of their mean surface energy. The records give the forms so found, but a film with no such start may have missed as much."], "members": [{"member": "1 × (NH3 taken up) on each face", "note": "The first empty level of the film lies so near the vacuum's that it may be a state of the vacuum.", "r²SCAN+rVV10": 1.139, "r²SCAN": 0.977, "PBEsol": 0.84, "LDA": 0.878, "one-shot HSE06": 0.903}, {"member": "3 × (NH3 taken up) on each face", "note": "Some of its molecules are on no cation, and its levels depend on how those are turned, so they aren't compared.", "r²SCAN+rVV10": 0.344, "r²SCAN": 0.312, "PBEsol": 0.211, "LDA": 0.017, "one-shot HSE06": 0.342}], "agreement": {"margin": 0.02, "all methods": {"on_each_member's_sign": {"agree": 1, "disagree": 0, "too_close_to_tell": 1}, "on_each_pair's_order": {"agree": 1, "disagree": 0}}, "r²SCAN against r²SCAN+rVV10": {"on_each_member's_sign": {"agree": 2, "disagree": 0}, "on_each_pair's_order": {"agree": 1, "disagree": 0}, "mean_difference": -0.097, "mean_absolute_difference_as_percent_of_the_mean_size": 13.1, "mean_absolute_difference_in_changes_between_members_as_percent_of_their_mean_size": 16.4}, "PBEsol against r²SCAN+rVV10": {"on_each_member's_sign": {"agree": 2, "disagree": 0}, "on_each_pair's_order": {"agree": 1, "disagree": 0}, "mean_difference": -0.216, "mean_absolute_difference_as_percent_of_the_mean_size": 29.1, "mean_absolute_difference_in_changes_between_members_as_percent_of_their_mean_size": 20.9}, "LDA against r²SCAN+rVV10": {"on_each_member's_sign": {"agree": 1, "disagree": 0, "too_close_to_tell": 1}, "on_each_pair's_order": {"agree": 1, "disagree": 0}, "mean_difference": -0.294, "mean_absolute_difference_as_percent_of_the_mean_size": 39.6, "mean_absolute_difference_in_changes_between_members_as_percent_of_their_mean_size": 8.3}, "one-shot HSE06 against r²SCAN+rVV10": {"on_each_member's_sign": {"agree": 2, "disagree": 0}, "on_each_pair's_order": {"agree": 1, "disagree": 0}, "mean_difference": -0.119, "mean_absolute_difference_as_percent_of_the_mean_size": 16.0, "mean_absolute_difference_in_changes_between_members_as_percent_of_their_mean_size": 29.4}}}, {"quantity": "the film's energy over the compound's usual crystal, against free NH3 at 0 K, in meV per cation", "methods_and_checks": ["Single points, in VASP unless another code is named, on r²SCAN+rVV10 structures that the learned potential PET-MAD searched, at 0 K with static nuclei. One-shot HSE06 is HSE06's energy and levels on r²SCAN+rVV10's orbitals, without self-consistency. r²SCAN+rVV10's adsorption energies of water, with no vibrations, against 10 heats measured on oxides' powders: 39% off on average (our mark is 25%), and 10 are too large in size; the changes between them are 59% off (mark 50%), and 26 of 33 go the right way. This missed our marks. r²SCAN+rVV10's adsorption energies of water and ammonia, with no vibrations, against 6 from thermal desorption off single faces of TiO2 and MgO: 24% off on average (our mark is 25%), and 5 are too large in size; the changes between them are 40% off (mark 50%), and 6 of 6 go the right way. This met our marks. r²SCAN+rVV10's surface energies with water, against 7 measured on powders: 62% off on average (our mark is 25%), and 0 are too large in size; the changes between them are 92% off (mark 50%), and 13 of 17 go the right way. This missed our marks. A search with twice the effort, from another seed, found a lower form, by over 0.02 J/m², in 3 of 34 films with an ending or moved ions that keep their phase. The largest gain was 0.09 J/m², or 8% of their mean surface energy. The records give the forms so found, but a film with no such start may have missed as much."], "members": [{"member": "1 × (NH3 taken up) on each face", "note": "The first empty level of the film lies so near the vacuum's that it may be a state of the vacuum.", "r²SCAN+rVV10": 339.9, "r²SCAN": 291.6, "PBEsol": 250.4, "LDA": 261.8, "one-shot HSE06": 269.2}, {"member": "3 × (NH3 taken up) on each face", "note": "Some of its molecules are on no cation, and its levels depend on how those are turned, so they aren't compared.", "r²SCAN+rVV10": 103.1, "r²SCAN": 93.3, "PBEsol": 63.1, "LDA": 5.4, "one-shot HSE06": 102.1}], "agreement": {"margin": 3.0, "all methods": {"on_each_member's_sign": {"agree": 2, "disagree": 0}, "on_each_pair's_order": {"agree": 1, "disagree": 0}}, "r²SCAN against r²SCAN+rVV10": {"on_each_member's_sign": {"agree": 2, "disagree": 0}, "on_each_pair's_order": {"agree": 1, "disagree": 0}, "mean_difference": -29.0, "mean_absolute_difference_as_percent_of_the_mean_size": 13.1, "mean_absolute_difference_in_changes_between_members_as_percent_of_their_mean_size": 16.3}, "PBEsol against r²SCAN+rVV10": {"on_each_member's_sign": {"agree": 2, "disagree": 0}, "on_each_pair's_order": {"agree": 1, "disagree": 0}, "mean_difference": -64.7, "mean_absolute_difference_as_percent_of_the_mean_size": 29.2, "mean_absolute_difference_in_changes_between_members_as_percent_of_their_mean_size": 20.9}, "LDA against r²SCAN+rVV10": {"on_each_member's_sign": {"agree": 2, "disagree": 0}, "on_each_pair's_order": {"agree": 1, "disagree": 0}, "mean_difference": -87.9, "mean_absolute_difference_as_percent_of_the_mean_size": 39.7, "mean_absolute_difference_in_changes_between_members_as_percent_of_their_mean_size": 8.3}, "one-shot HSE06 against r²SCAN+rVV10": {"on_each_member's_sign": {"agree": 2, "disagree": 0}, "on_each_pair's_order": {"agree": 1, "disagree": 0}, "mean_difference": -35.8, "mean_absolute_difference_as_percent_of_the_mean_size": 16.2, "mean_absolute_difference_in_changes_between_members_as_percent_of_their_mean_size": 29.4}}}, {"quantity": "the energy of the change from the bare film, against free NH3 at 0 K, in eV for each (NH3 taken up)", "methods_and_checks": ["Single points, in VASP unless another code is named, on r²SCAN+rVV10 structures that the learned potential PET-MAD searched, at 0 K with static nuclei. One-shot HSE06 is HSE06's energy and levels on r²SCAN+rVV10's orbitals, without self-consistency. r²SCAN+rVV10's adsorption energies of water, with no vibrations, against 10 heats measured on oxides' powders: 39% off on average (our mark is 25%), and 10 are too large in size; the changes between them are 59% off (mark 50%), and 26 of 33 go the right way. This missed our marks. r²SCAN+rVV10's adsorption energies of water and ammonia, with no vibrations, against 6 from thermal desorption off single faces of TiO2 and MgO: 24% off on average (our mark is 25%), and 5 are too large in size; the changes between them are 40% off (mark 50%), and 6 of 6 go the right way. This met our marks. r²SCAN+rVV10's surface energies with water, against 7 measured on powders: 62% off on average (our mark is 25%), and 0 are too large in size; the changes between them are 92% off (mark 50%), and 13 of 17 go the right way. This missed our marks. A search with twice the effort, from another seed, found a lower form, by over 0.02 J/m², in 3 of 34 films with an ending or moved ions that keep their phase. The largest gain was 0.09 J/m², or 8% of their mean surface energy. The records give the forms so found, but a film with no such start may have missed as much."], "members": [{"member": "1 × (NH3 taken up) on each face", "note": "The first empty level of the film lies so near the vacuum's that it may be a state of the vacuum.", "r²SCAN+rVV10": -1.586, "r²SCAN": -1.426, "PBEsol": -1.456, "LDA": -1.816, "one-shot HSE06": -1.288}, {"member": "3 × (NH3 taken up) on each face", "note": "Some of its molecules are on no cation, and its levels depend on how those are turned, so they aren't compared.", "r²SCAN+rVV10": -1.16, "r²SCAN": -1.004, "PBEsol": -0.985, "LDA": -1.289, "one-shot HSE06": -0.875}], "agreement": {"margin": 0.03, "all methods": {"on_each_member's_sign": {"agree": 2, "disagree": 0}, "on_each_pair's_order": {"agree": 1, "disagree": 0}}, "r²SCAN against r²SCAN+rVV10": {"on_each_member's_sign": {"agree": 2, "disagree": 0}, "on_each_pair's_order": {"agree": 1, "disagree": 0}, "mean_difference": 0.158, "mean_absolute_difference_as_percent_of_the_mean_size": 11.5, "mean_absolute_difference_in_changes_between_members_as_percent_of_their_mean_size": 0.9}, "PBEsol against r²SCAN+rVV10": {"on_each_member's_sign": {"agree": 2, "disagree": 0}, "on_each_pair's_order": {"agree": 1, "disagree": 0}, "mean_difference": 0.153, "mean_absolute_difference_as_percent_of_the_mean_size": 11.1, "mean_absolute_difference_in_changes_between_members_as_percent_of_their_mean_size": 10.6}, "LDA against r²SCAN+rVV10": {"on_each_member's_sign": {"agree": 2, "disagree": 0}, "on_each_pair's_order": {"agree": 1, "disagree": 0}, "mean_difference": -0.179, "mean_absolute_difference_as_percent_of_the_mean_size": 13.1, "mean_absolute_difference_in_changes_between_members_as_percent_of_their_mean_size": 23.7}, "one-shot HSE06 against r²SCAN+rVV10": {"on_each_member's_sign": {"agree": 2, "disagree": 0}, "on_each_pair's_order": {"agree": 1, "disagree": 0}, "mean_difference": 0.291, "mean_absolute_difference_as_percent_of_the_mean_size": 21.2, "mean_absolute_difference_in_changes_between_members_as_percent_of_their_mean_size": 3.1}}}, {"quantity": "the mean surface energy of its two faces, against free HF and H2O at 0 K, in J/m²", "methods_and_checks": ["Single points, in VASP unless another code is named, on r²SCAN+rVV10 structures that the learned potential PET-MAD searched, at 0 K with static nuclei. One-shot HSE06 is HSE06's energy and levels on r²SCAN+rVV10's orbitals, without self-consistency. It hasn't been checked against measurements. A search with twice the effort, from another seed, found a lower form, by over 0.02 J/m², in 3 of 34 films with an ending or moved ions that keep their phase. The largest gain was 0.09 J/m², or 8% of their mean surface energy. The records give the forms so found, but a film with no such start may have missed as much."], "members": [{"member": "1 × (O replaced by 2 F) on each face", "r²SCAN+rVV10": 0.583, "r²SCAN": 0.371, "PBEsol": 0.357, "LDA": 0.475, "one-shot HSE06": 0.299}, {"member": "2 × (O replaced by 2 F) on each face", "r²SCAN+rVV10": -0.214, "r²SCAN": -0.398, "PBEsol": -0.309, "LDA": -0.284, "one-shot HSE06": -0.374}, {"member": "3 × (O replaced by 2 F) on each face", "note": "It lies on another cut of the crystal than the one that breaks the fewest bonds, on which it ended higher or left its phase. Its cut leaves part of a rumpled layer on each face, so each of its layers here joins parts of two. Like films may lie on either cut, and a difference between them can be mainly due to that. The bare film that its change counts from lies on another cut of the crystal, so that change includes rearranging the film from one cut to the other. Its cut leaves two unlike faces.", "r²SCAN+rVV10": -0.876, "r²SCAN": -1.04, "PBEsol": -0.834, "LDA": -0.916, "one-shot HSE06": -0.913}], "agreement": {"margin": 0.02, "all methods": {"on_each_member's_sign": {"agree": 3, "disagree": 0}, "on_each_pair's_order": {"agree": 3, "disagree": 0}}, "r²SCAN against r²SCAN+rVV10": {"on_each_member's_sign": {"agree": 3, "disagree": 0}, "on_each_pair's_order": {"agree": 3, "disagree": 0}, "mean_difference": -0.187, "mean_absolute_difference_as_percent_of_the_mean_size": 33.5, "mean_absolute_difference_in_changes_between_members_as_percent_of_their_mean_size": 3.3}, "PBEsol against r²SCAN+rVV10": {"on_each_member's_sign": {"agree": 3, "disagree": 0}, "on_each_pair's_order": {"agree": 3, "disagree": 0}, "mean_difference": -0.093, "mean_absolute_difference_as_percent_of_the_mean_size": 21.7, "mean_absolute_difference_in_changes_between_members_as_percent_of_their_mean_size": 18.4}, "LDA against r²SCAN+rVV10": {"on_each_member's_sign": {"agree": 3, "disagree": 0}, "on_each_pair's_order": {"agree": 3, "disagree": 0}, "mean_difference": -0.0727, "mean_absolute_difference_as_percent_of_the_mean_size": 13.0, "mean_absolute_difference_in_changes_between_members_as_percent_of_their_mean_size": 4.7}, "one-shot HSE06 against r²SCAN+rVV10": {"on_each_member's_sign": {"agree": 3, "disagree": 0}, "on_each_pair's_order": {"agree": 3, "disagree": 0}, "mean_difference": -0.16, "mean_absolute_difference_as_percent_of_the_mean_size": 28.8, "mean_absolute_difference_in_changes_between_members_as_percent_of_their_mean_size": 16.9}}}, {"quantity": "the film's energy over the compound's usual crystal, against free HF and H2O at 0 K, in meV per cation", "methods_and_checks": ["Single points, in VASP unless another code is named, on r²SCAN+rVV10 structures that the learned potential PET-MAD searched, at 0 K with static nuclei. One-shot HSE06 is HSE06's energy and levels on r²SCAN+rVV10's orbitals, without self-consistency. It hasn't been checked against measurements. A search with twice the effort, from another seed, found a lower form, by over 0.02 J/m², in 3 of 34 films with an ending or moved ions that keep their phase. The largest gain was 0.09 J/m², or 8% of their mean surface energy. The records give the forms so found, but a film with no such start may have missed as much."], "members": [{"member": "1 × (O replaced by 2 F) on each face", "r²SCAN+rVV10": 174.3, "r²SCAN": 111.0, "PBEsol": 106.4, "LDA": 141.7, "one-shot HSE06": 89.2}, {"member": "2 × (O replaced by 2 F) on each face", "r²SCAN+rVV10": -63.3, "r²SCAN": -118.4, "PBEsol": -92.1, "LDA": -84.5, "one-shot HSE06": -111.3}, {"member": "3 × (O replaced by 2 F) on each face", "note": "It lies on another cut of the crystal than the one that breaks the fewest bonds, on which it ended higher or left its phase. Its cut leaves part of a rumpled layer on each face, so each of its layers here joins parts of two. Like films may lie on either cut, and a difference between them can be mainly due to that. The bare film that its change counts from lies on another cut of the crystal, so that change includes rearranging the film from one cut to the other. Its cut leaves two unlike faces.", "r²SCAN+rVV10": -260.5, "r²SCAN": -309.5, "PBEsol": -248.5, "LDA": -272.8, "one-shot HSE06": -271.9}], "agreement": {"margin": 3.0, "all methods": {"on_each_member's_sign": {"agree": 3, "disagree": 0}, "on_each_pair's_order": {"agree": 3, "disagree": 0}}, "r²SCAN against r²SCAN+rVV10": {"on_each_member's_sign": {"agree": 3, "disagree": 0}, "on_each_pair's_order": {"agree": 3, "disagree": 0}, "mean_difference": -55.8, "mean_absolute_difference_as_percent_of_the_mean_size": 33.6, "mean_absolute_difference_in_changes_between_members_as_percent_of_their_mean_size": 3.3}, "PBEsol against r²SCAN+rVV10": {"on_each_member's_sign": {"agree": 3, "disagree": 0}, "on_each_pair's_order": {"agree": 3, "disagree": 0}, "mean_difference": -28.2, "mean_absolute_difference_as_percent_of_the_mean_size": 21.8, "mean_absolute_difference_in_changes_between_members_as_percent_of_their_mean_size": 18.4}, "LDA against r²SCAN+rVV10": {"on_each_member's_sign": {"agree": 3, "disagree": 0}, "on_each_pair's_order": {"agree": 3, "disagree": 0}, "mean_difference": -22.0, "mean_absolute_difference_as_percent_of_the_mean_size": 13.3, "mean_absolute_difference_in_changes_between_members_as_percent_of_their_mean_size": 4.7}, "one-shot HSE06 against r²SCAN+rVV10": {"on_each_member's_sign": {"agree": 3, "disagree": 0}, "on_each_pair's_order": {"agree": 3, "disagree": 0}, "mean_difference": -48.2, "mean_absolute_difference_as_percent_of_the_mean_size": 29.0, "mean_absolute_difference_in_changes_between_members_as_percent_of_their_mean_size": 17.0}}}, {"quantity": "the energy of the change from the bare film, against free HF and H2O at 0 K, in eV for each (O replaced by 2 F)", "methods_and_checks": ["Single points, in VASP unless another code is named, on r²SCAN+rVV10 structures that the learned potential PET-MAD searched, at 0 K with static nuclei. One-shot HSE06 is HSE06's energy and levels on r²SCAN+rVV10's orbitals, without self-consistency. It hasn't been checked against measurements. A search with twice the effort, from another seed, found a lower form, by over 0.02 J/m², in 3 of 34 films with an ending or moved ions that keep their phase. The largest gain was 0.09 J/m², or 8% of their mean surface energy. The records give the forms so found, but a film with no such start may have missed as much."], "members": [{"member": "1 × (O replaced by 2 F) on each face", "r²SCAN+rVV10": -2.91, "r²SCAN": -2.871, "PBEsol": -2.608, "LDA": -2.777, "one-shot HSE06": -2.728}, {"member": "2 × (O replaced by 2 F) on each face", "r²SCAN+rVV10": -2.406, "r²SCAN": -2.353, "PBEsol": -2.098, "LDA": -2.293, "one-shot HSE06": -2.166}, {"member": "3 × (O replaced by 2 F) on each face", "note": "It lies on another cut of the crystal than the one that breaks the fewest bonds, on which it ended higher or left its phase. Its cut leaves part of a rumpled layer on each face, so each of its layers here joins parts of two. Like films may lie on either cut, and a difference between them can be mainly due to that. The bare film that its change counts from lies on another cut of the crystal, so that change includes rearranging the film from one cut to the other. Its cut leaves two unlike faces.", "r²SCAN+rVV10": -2.13, "r²SCAN": -2.078, "PBEsol": -1.816, "LDA": -2.031, "one-shot HSE06": -1.872}], "agreement": {"margin": 0.03, "all methods": {"on_each_member's_sign": {"agree": 3, "disagree": 0}, "on_each_pair's_order": {"agree": 3, "disagree": 0}}, "r²SCAN against r²SCAN+rVV10": {"on_each_member's_sign": {"agree": 3, "disagree": 0}, "on_each_pair's_order": {"agree": 3, "disagree": 0}, "mean_difference": 0.048, "mean_absolute_difference_as_percent_of_the_mean_size": 1.9, "mean_absolute_difference_in_changes_between_members_as_percent_of_their_mean_size": 1.8}, "PBEsol against r²SCAN+rVV10": {"on_each_member's_sign": {"agree": 3, "disagree": 0}, "on_each_pair's_order": {"agree": 3, "disagree": 0}, "mean_difference": 0.308, "mean_absolute_difference_as_percent_of_the_mean_size": 12.4, "mean_absolute_difference_in_changes_between_members_as_percent_of_their_mean_size": 1.5}, "LDA against r²SCAN+rVV10": {"on_each_member's_sign": {"agree": 3, "disagree": 0}, "on_each_pair's_order": {"agree": 3, "disagree": 0}, "mean_difference": 0.115, "mean_absolute_difference_as_percent_of_the_mean_size": 4.6, "mean_absolute_difference_in_changes_between_members_as_percent_of_their_mean_size": 4.4}, "one-shot HSE06 against r²SCAN+rVV10": {"on_each_member's_sign": {"agree": 3, "disagree": 0}, "on_each_pair's_order": {"agree": 3, "disagree": 0}, "mean_difference": 0.227, "mean_absolute_difference_as_percent_of_the_mean_size": 9.1, "mean_absolute_difference_in_changes_between_members_as_percent_of_their_mean_size": 9.7}}}, {"quantity": "the mean surface energy of its two faces, against free NH3 and H2O at 0 K, in J/m²", "methods_and_checks": ["Single points, in VASP unless another code is named, on r²SCAN+rVV10 structures that the learned potential PET-MAD searched, at 0 K with static nuclei. One-shot HSE06 is HSE06's energy and levels on r²SCAN+rVV10's orbitals, without self-consistency. It hasn't been checked against measurements. A search with twice the effort, from another seed, found a lower form, by over 0.02 J/m², in 3 of 34 films with an ending or moved ions that keep their phase. The largest gain was 0.09 J/m², or 8% of their mean surface energy. The records give the forms so found, but a film with no such start may have missed as much."], "members": [{"member": "1 × (O replaced by NH) on each face", "r²SCAN+rVV10": 2.297, "r²SCAN": 2.082, "PBEsol": 1.905, "LDA": 2.087, "one-shot HSE06": 1.914, "HSE06": 1.91}, {"member": "3 × (O replaced by NH) on each face", "r²SCAN+rVV10": 3.19, "r²SCAN": 3.01, "PBEsol": 2.725, "LDA": 2.916, "one-shot HSE06": 2.784, "HSE06": 2.781}, {"member": "1 × (3 O replaced by 2 N) on each face", "r²SCAN+rVV10": 3.93, "r²SCAN": 3.649, "PBEsol": 3.328, "LDA": 3.736, "one-shot HSE06": 3.324, "HSE06": 3.321}], "agreement": {"margin": 0.02, "all methods": {"on_each_member's_sign": {"agree": 3, "disagree": 0}, "on_each_pair's_order": {"agree": 3, "disagree": 0}}, "r²SCAN against r²SCAN+rVV10": {"on_each_member's_sign": {"agree": 3, "disagree": 0}, "on_each_pair's_order": {"agree": 3, "disagree": 0}, "mean_difference": -0.225, "mean_absolute_difference_as_percent_of_the_mean_size": 7.2, "mean_absolute_difference_in_changes_between_members_as_percent_of_their_mean_size": 6.2}, "PBEsol against r²SCAN+rVV10": {"on_each_member's_sign": {"agree": 3, "disagree": 0}, "on_each_pair's_order": {"agree": 3, "disagree": 0}, "mean_difference": -0.486, "mean_absolute_difference_as_percent_of_the_mean_size": 15.5, "mean_absolute_difference_in_changes_between_members_as_percent_of_their_mean_size": 12.9}, "LDA against r²SCAN+rVV10": {"on_each_member's_sign": {"agree": 3, "disagree": 0}, "on_each_pair's_order": {"agree": 3, "disagree": 0}, "mean_difference": -0.226, "mean_absolute_difference_as_percent_of_the_mean_size": 7.2, "mean_absolute_difference_in_changes_between_members_as_percent_of_their_mean_size": 4.9}, "one-shot HSE06 against r²SCAN+rVV10": {"on_each_member's_sign": {"agree": 3, "disagree": 0}, "on_each_pair's_order": {"agree": 3, "disagree": 0}, "mean_difference": -0.465, "mean_absolute_difference_as_percent_of_the_mean_size": 14.8, "mean_absolute_difference_in_changes_between_members_as_percent_of_their_mean_size": 13.7}, "HSE06 against r²SCAN+rVV10": {"on_each_member's_sign": {"agree": 3, "disagree": 0}, "on_each_pair's_order": {"agree": 3, "disagree": 0}, "mean_difference": -0.468, "mean_absolute_difference_as_percent_of_the_mean_size": 14.9, "mean_absolute_difference_in_changes_between_members_as_percent_of_their_mean_size": 13.6}}}, {"quantity": "the film's energy over the compound's usual crystal, against free NH3 and H2O at 0 K, in meV per cation", "methods_and_checks": ["Single points, in VASP unless another code is named, on r²SCAN+rVV10 structures that the learned potential PET-MAD searched, at 0 K with static nuclei. One-shot HSE06 is HSE06's energy and levels on r²SCAN+rVV10's orbitals, without self-consistency. It hasn't been checked against measurements. A search with twice the effort, from another seed, found a lower form, by over 0.02 J/m², in 3 of 34 films with an ending or moved ions that keep their phase. The largest gain was 0.09 J/m², or 8% of their mean surface energy. The records give the forms so found, but a film with no such start may have missed as much."], "members": [{"member": "1 × (O replaced by NH) on each face", "r²SCAN+rVV10": 684.9, "r²SCAN": 620.8, "PBEsol": 567.9, "LDA": 622.2, "one-shot HSE06": 570.4, "HSE06": 569.2}, {"member": "3 × (O replaced by NH) on each face", "r²SCAN+rVV10": 951.2, "r²SCAN": 897.3, "PBEsol": 812.3, "LDA": 869.3, "one-shot HSE06": 829.8, "HSE06": 828.9}, {"member": "1 × (3 O replaced by 2 N) on each face", "r²SCAN+rVV10": 1171.6, "r²SCAN": 1087.8, "PBEsol": 991.9, "LDA": 1113.8, "one-shot HSE06": 990.7, "HSE06": 989.9}], "agreement": {"margin": 3.0, "all methods": {"on_each_member's_sign": {"agree": 3, "disagree": 0}, "on_each_pair's_order": {"agree": 3, "disagree": 0}}, "r²SCAN against r²SCAN+rVV10": {"on_each_member's_sign": {"agree": 3, "disagree": 0}, "on_each_pair's_order": {"agree": 3, "disagree": 0}, "mean_difference": -67.3, "mean_absolute_difference_as_percent_of_the_mean_size": 7.2, "mean_absolute_difference_in_changes_between_members_as_percent_of_their_mean_size": 6.1}, "PBEsol against r²SCAN+rVV10": {"on_each_member's_sign": {"agree": 3, "disagree": 0}, "on_each_pair's_order": {"agree": 3, "disagree": 0}, "mean_difference": -145.0, "mean_absolute_difference_as_percent_of_the_mean_size": 15.5, "mean_absolute_difference_in_changes_between_members_as_percent_of_their_mean_size": 12.9}, "LDA against r²SCAN+rVV10": {"on_each_member's_sign": {"agree": 3, "disagree": 0}, "on_each_pair's_order": {"agree": 3, "disagree": 0}, "mean_difference": -67.5, "mean_absolute_difference_as_percent_of_the_mean_size": 7.2, "mean_absolute_difference_in_changes_between_members_as_percent_of_their_mean_size": 5.0}, "one-shot HSE06 against r²SCAN+rVV10": {"on_each_member's_sign": {"agree": 3, "disagree": 0}, "on_each_pair's_order": {"agree": 3, "disagree": 0}, "mean_difference": -139.0, "mean_absolute_difference_as_percent_of_the_mean_size": 14.8, "mean_absolute_difference_in_changes_between_members_as_percent_of_their_mean_size": 13.6}, "HSE06 against r²SCAN+rVV10": {"on_each_member's_sign": {"agree": 3, "disagree": 0}, "on_each_pair's_order": {"agree": 3, "disagree": 0}, "mean_difference": -140.0, "mean_absolute_difference_as_percent_of_the_mean_size": 14.9, "mean_absolute_difference_in_changes_between_members_as_percent_of_their_mean_size": 13.6}}}, {"quantity": "the energy of the change from the bare film, against free NH3 and H2O at 0 K, in eV for each (O replaced by NH)", "methods_and_checks": ["Single points, in VASP unless another code is named, on r²SCAN+rVV10 structures that the learned potential PET-MAD searched, at 0 K with static nuclei. One-shot HSE06 is HSE06's energy and levels on r²SCAN+rVV10's orbitals, without self-consistency. It hasn't been checked against measurements. A search with twice the effort, from another seed, found a lower form, by over 0.02 J/m², in 3 of 34 films with an ending or moved ions that keep their phase. The largest gain was 0.09 J/m², or 8% of their mean surface energy. The records give the forms so found, but a film with no such start may have missed as much."], "members": [{"member": "1 × (O replaced by NH) on each face", "r²SCAN+rVV10": 1.174, "r²SCAN": 1.208, "PBEsol": 1.084, "LDA": 1.068, "one-shot HSE06": 1.122, "HSE06": 1.122}, {"member": "3 × (O replaced by NH) on each face", "r²SCAN+rVV10": 1.102, "r²SCAN": 1.14, "PBEsol": 1.013, "LDA": 1.015, "one-shot HSE06": 1.066, "HSE06": 1.067}], "agreement": {"margin": 0.03, "all methods": {"on_each_member's_sign": {"agree": 2, "disagree": 0}, "on_each_pair's_order": {"agree": 1, "disagree": 0}}, "r²SCAN against r²SCAN+rVV10": {"on_each_member's_sign": {"agree": 2, "disagree": 0}, "on_each_pair's_order": {"agree": 1, "disagree": 0}, "mean_difference": 0.036, "mean_absolute_difference_as_percent_of_the_mean_size": 3.2, "mean_absolute_difference_in_changes_between_members_as_percent_of_their_mean_size": 5.6}, "PBEsol against r²SCAN+rVV10": {"on_each_member's_sign": {"agree": 2, "disagree": 0}, "on_each_pair's_order": {"agree": 1, "disagree": 0}, "mean_difference": -0.0895, "mean_absolute_difference_as_percent_of_the_mean_size": 7.9, "mean_absolute_difference_in_changes_between_members_as_percent_of_their_mean_size": 1.4}, "LDA against r²SCAN+rVV10": {"on_each_member's_sign": {"agree": 2, "disagree": 0}, "on_each_pair's_order": {"agree": 1, "disagree": 0}, "mean_difference": -0.0965, "mean_absolute_difference_as_percent_of_the_mean_size": 8.5, "mean_absolute_difference_in_changes_between_members_as_percent_of_their_mean_size": 26.4}, "one-shot HSE06 against r²SCAN+rVV10": {"on_each_member's_sign": {"agree": 2, "disagree": 0}, "on_each_pair's_order": {"agree": 1, "disagree": 0}, "mean_difference": -0.044, "mean_absolute_difference_as_percent_of_the_mean_size": 3.9, "mean_absolute_difference_in_changes_between_members_as_percent_of_their_mean_size": 22.2}, "HSE06 against r²SCAN+rVV10": {"on_each_member's_sign": {"agree": 2, "disagree": 0}, "on_each_pair's_order": {"agree": 1, "disagree": 0}, "mean_difference": -0.0435, "mean_absolute_difference_as_percent_of_the_mean_size": 3.8, "mean_absolute_difference_in_changes_between_members_as_percent_of_their_mean_size": 23.6}}}, {"quantity": "the mean surface energy of its two faces, against free O2 at 0 K, in J/m²", "methods_and_checks": ["Single points, in VASP unless another code is named, on r²SCAN+rVV10 structures that the learned potential PET-MAD searched, at 0 K with static nuclei. One-shot HSE06 is HSE06's energy and levels on r²SCAN+rVV10's orbitals, without self-consistency. It hasn't been checked against measurements. A search with twice the effort, from another seed, found a lower form, by over 0.02 J/m², in 3 of 34 films with an ending or moved ions that keep their phase. The largest gain was 0.09 J/m², or 8% of their mean surface energy. The records give the forms so found, but a film with no such start may have missed as much."], "members": [{"member": "1 × (O added as a peroxide) on each face", "r²SCAN+rVV10": 1.833, "r²SCAN": 1.657, "PBEsol": 1.489, "LDA": 1.552, "one-shot HSE06": 1.603, "HSE06": 1.596}, {"member": "3 × (O added as a peroxide) on each face", "r²SCAN+rVV10": 2.35, "r²SCAN": 2.265, "PBEsol": 1.952, "LDA": 1.766, "one-shot HSE06": 2.323}], "agreement": {"margin": 0.02, "all methods": {"on_each_member's_sign": {"agree": 2, "disagree": 0}, "on_each_pair's_order": {"agree": 1, "disagree": 0}}, "r²SCAN against r²SCAN+rVV10": {"on_each_member's_sign": {"agree": 2, "disagree": 0}, "on_each_pair's_order": {"agree": 1, "disagree": 0}, "mean_difference": -0.13, "mean_absolute_difference_as_percent_of_the_mean_size": 6.2, "mean_absolute_difference_in_changes_between_members_as_percent_of_their_mean_size": 17.6}, "PBEsol against r²SCAN+rVV10": {"on_each_member's_sign": {"agree": 2, "disagree": 0}, "on_each_pair's_order": {"agree": 1, "disagree": 0}, "mean_difference": -0.371, "mean_absolute_difference_as_percent_of_the_mean_size": 17.7, "mean_absolute_difference_in_changes_between_members_as_percent_of_their_mean_size": 10.4}, "LDA against r²SCAN+rVV10": {"on_each_member's_sign": {"agree": 2, "disagree": 0}, "on_each_pair's_order": {"agree": 1, "disagree": 0}, "mean_difference": -0.432, "mean_absolute_difference_as_percent_of_the_mean_size": 20.7, "mean_absolute_difference_in_changes_between_members_as_percent_of_their_mean_size": 58.6}, "one-shot HSE06 against r²SCAN+rVV10": {"on_each_member's_sign": {"agree": 2, "disagree": 0}, "on_each_pair's_order": {"agree": 1, "disagree": 0}, "mean_difference": -0.129, "mean_absolute_difference_as_percent_of_the_mean_size": 6.1, "mean_absolute_difference_in_changes_between_members_as_percent_of_their_mean_size": 39.3}}}, {"quantity": "the film's energy over the compound's usual crystal, against free O2 at 0 K, in meV per cation", "methods_and_checks": ["Single points, in VASP unless another code is named, on r²SCAN+rVV10 structures that the learned potential PET-MAD searched, at 0 K with static nuclei. One-shot HSE06 is HSE06's energy and levels on r²SCAN+rVV10's orbitals, without self-consistency. It hasn't been checked against measurements. A search with twice the effort, from another seed, found a lower form, by over 0.02 J/m², in 3 of 34 films with an ending or moved ions that keep their phase. The largest gain was 0.09 J/m², or 8% of their mean surface energy. The records give the forms so found, but a film with no such start may have missed as much."], "members": [{"member": "1 × (O added as a peroxide) on each face", "r²SCAN+rVV10": 546.7, "r²SCAN": 494.2, "PBEsol": 444.0, "LDA": 462.8, "one-shot HSE06": 477.8, "HSE06": 475.8}, {"member": "3 × (O added as a peroxide) on each face", "r²SCAN+rVV10": 700.8, "r²SCAN": 675.4, "PBEsol": 581.8, "LDA": 526.5, "one-shot HSE06": 692.5}], "agreement": {"margin": 3.0, "all methods": {"on_each_member's_sign": {"agree": 2, "disagree": 0}, "on_each_pair's_order": {"agree": 1, "disagree": 0}}, "r²SCAN against r²SCAN+rVV10": {"on_each_member's_sign": {"agree": 2, "disagree": 0}, "on_each_pair's_order": {"agree": 1, "disagree": 0}, "mean_difference": -39.0, "mean_absolute_difference_as_percent_of_the_mean_size": 6.2, "mean_absolute_difference_in_changes_between_members_as_percent_of_their_mean_size": 17.6}, "PBEsol against r²SCAN+rVV10": {"on_each_member's_sign": {"agree": 2, "disagree": 0}, "on_each_pair's_order": {"agree": 1, "disagree": 0}, "mean_difference": -111.0, "mean_absolute_difference_as_percent_of_the_mean_size": 17.8, "mean_absolute_difference_in_changes_between_members_as_percent_of_their_mean_size": 10.6}, "LDA against r²SCAN+rVV10": {"on_each_member's_sign": {"agree": 2, "disagree": 0}, "on_each_pair's_order": {"agree": 1, "disagree": 0}, "mean_difference": -129.0, "mean_absolute_difference_as_percent_of_the_mean_size": 20.7, "mean_absolute_difference_in_changes_between_members_as_percent_of_their_mean_size": 58.7}, "one-shot HSE06 against r²SCAN+rVV10": {"on_each_member's_sign": {"agree": 2, "disagree": 0}, "on_each_pair's_order": {"agree": 1, "disagree": 0}, "mean_difference": -38.6, "mean_absolute_difference_as_percent_of_the_mean_size": 6.2, "mean_absolute_difference_in_changes_between_members_as_percent_of_their_mean_size": 39.3}}}, {"quantity": "the energy of the change from the bare film, against free O2 at 0 K, in eV for each (O added as a peroxide)", "methods_and_checks": ["Single points, in VASP unless another code is named, on r²SCAN+rVV10 structures that the learned potential PET-MAD searched, at 0 K with static nuclei. One-shot HSE06 is HSE06's energy and levels on r²SCAN+rVV10's orbitals, without self-consistency. It hasn't been checked against measurements. A search with twice the effort, from another seed, found a lower form, by over 0.02 J/m², in 3 of 34 films with an ending or moved ions that keep their phase. The largest gain was 0.09 J/m², or 8% of their mean surface energy. The records give the forms so found, but a film with no such start may have missed as much."], "members": [{"member": "1 × (O added as a peroxide) on each face", "r²SCAN+rVV10": 0.069, "r²SCAN": 0.194, "PBEsol": 0.093, "LDA": -0.208, "one-shot HSE06": 0.381, "HSE06": 0.374}, {"member": "3 × (O added as a peroxide) on each face", "r²SCAN+rVV10": 0.434, "r²SCAN": 0.548, "PBEsol": 0.398, "LDA": 0.101, "one-shot HSE06": 0.699}], "agreement": {"margin": 0.03, "all methods": {"on_each_member's_sign": {"agree": 1, "disagree": 1}, "on_each_pair's_order": {"agree": 1, "disagree": 0}}, "r²SCAN against r²SCAN+rVV10": {"on_each_member's_sign": {"agree": 2, "disagree": 0}, "on_each_pair's_order": {"agree": 1, "disagree": 0}, "mean_difference": 0.12, "mean_absolute_difference_as_percent_of_the_mean_size": 47.5, "mean_absolute_difference_in_changes_between_members_as_percent_of_their_mean_size": 3.0}, "PBEsol against r²SCAN+rVV10": {"on_each_member's_sign": {"agree": 2, "disagree": 0}, "on_each_pair's_order": {"agree": 1, "disagree": 0}, "mean_difference": -0.006, "mean_absolute_difference_as_percent_of_the_mean_size": 11.9, "mean_absolute_difference_in_changes_between_members_as_percent_of_their_mean_size": 16.4}, "LDA against r²SCAN+rVV10": {"on_each_member's_sign": {"agree": 1, "disagree": 1}, "on_each_pair's_order": {"agree": 1, "disagree": 0}, "mean_difference": -0.305, "mean_absolute_difference_as_percent_of_the_mean_size": 121.3, "mean_absolute_difference_in_changes_between_members_as_percent_of_their_mean_size": 15.3}, "one-shot HSE06 against r²SCAN+rVV10": {"on_each_member's_sign": {"agree": 2, "disagree": 0}, "on_each_pair's_order": {"agree": 1, "disagree": 0}, "mean_difference": 0.288, "mean_absolute_difference_as_percent_of_the_mean_size": 114.7, "mean_absolute_difference_in_changes_between_members_as_percent_of_their_mean_size": 12.9}}}]}